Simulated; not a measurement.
{"formula": "Rb5AmO4", "space_group": "Pmmn", "property": "effective masses", "method": {"name": "r²SCAN+rVV10 without spin–orbit coupling or phonons, as the bare bands' conductivity masses, averaged over each edge's carriers at 300 K", "program": "The DFT code and BoltzTraP2 26.3.1"}, "notes": ["A carrier's mass is the harmonic mean over directions.", "The distance to the next band is the least at one k-point, among the states within 0.1 eV of the edge.", "The moments are held in their order, which a real crystal may have lost at 300 K. Another order, even of nearly the same energy, can halve or double a heavy mass.", "Values are capped at 50 mₑ. A heavier mass is only rough, and the interpolation's noise can make it far too light.", "In reality an actinide's 5f bands are much changed by spin–orbit coupling and by correlation, which are left out, so the figures for any edge that is made of them are only a rough guide.", "The remaining notes are on the crystal's structure and ground state.", "Nearly all the compounds of Am from which the hull is built are copies of like elements' compounds, so a missing competing phase is likelier than usual.", "A partly filled 5f shell has several states in r²SCAN, and a calculation can end in one that is up to 0.1 eV per atom above the lowest, with another gap and another ranking of the magnetic orders. In our tests against measurement, r²SCAN bound trivalent americium too weakly, by about 0.8 eV for each Am atom, and tetravalent by 0.4. So it can make americium divalent where it really isn't.", "The ground state's moments on americium are the spins alone, without the orbital moments that spin–orbit coupling brings. In trivalent americium, the usual kind, the orbital moment cancels the spin, so americium may really have no moment.", "r²SCAN puts the filled 5f levels of americium too high and the empty ones too low, so the real gap may be much wider than r²SCAN's, as it was by 1.5 to 2 eV in our tests of three dioxides.", "With spin–orbit coupling a gap in r²SCAN+rVV10 is usually too narrow, so it needn't be nearer the real one than the gap without.", "r²SCAN+rVV10 can choose the wrong magnetic order, or give one to a crystal that really has none."], "caution": "Some of these results are doubtful; see the notes after them.", "structure": {"origin_choice": 2, "cell": {"a": 8.613, "b": 8.971, "c": 6.451}, "sites": [["Rb", "2a", 0.25, 0.25, 0.1583], ["Rb", "8g", 0.016, 0.5617, 0.2568], ["Am", "2b", 0.25, 0.75, 0.7705], ["O", "4e", 0.25, 0.5433, 0.9601], ["O", "4f", 0.5236, 0.25, 0.3812]], "relaxed_in": "r²SCAN+rVV10", "starting_structure": "a guess, made by putting other elements into another crystal's structure, with its cell estimated from like compounds, by learned potentials and a fit to DFT's volumes"}, "values": {"electron_mass_mₑ": 0.61, "electron_masses_by_direction_mₑ": {"along b": 0.57, "along a": 0.61, "along c": 0.67}, "electron_density_of_states_mass_mₑ": 0.61, "effective_density_of_conduction_states_at_300_K_per_cm3": 1.2e+19, "distance_to_the_next_conduction_band_of_its_spin_eV": 0.25, "hole_mass_mₑ": "over 50", "hole_masses_by_direction_mₑ": {"along b": "over 50", "along a": "over 50", "along c": "over 50"}, "hole_density_of_states_mass_mₑ": 22, "effective_density_of_valence_states_at_300_K_per_cm3": 2.6e+21, "distance_to_the_next_valence_band_of_its_spin_eV": 0.0}, "ground_state": {"method": "r²SCAN+rVV10", "program": "dft", "energy_above_hull_meV_per_atom": 11, "magnetic_order": "antiferromagnetic"}, "notes_on_the_results": {"notes": ["Holes: 130 mₑ along b, 690 along a and 4500 along c, with a harmonic mean of 310. Their density-of-states mass, with all bands and valleys, is 21.9 mₑ. At the edge's own wavevector, the next band of its spin lies 0.02 eV lower. Among the states within 0.1 eV of the edge, that vertical distance falls to zero.", "The gap of these bands, 0.45 eV, is well under HSE06's, 1.81, so their edges may be other states than the real ones, or have other shapes.", "The magnetic cell is twice as large as the crystal's primitive cell. That folds the bands, so the next band can be the same one, brought from another wavevector.", "The remaining notes are on the crystal's structure and ground state.", "The ground state's band edges weren't searched for again with spin–orbit coupling, so its gap with that may be too wide."], "on_the_method": {"known_error": "We have no test on magnets or on bands as narrow as its holes', whose masses depend strongly on the functional, and whose real carriers often hop as small polarons."}}, "run_times": {"this_property": ["r²SCAN+rVV10 single point with band energies, 5 runs (40 atoms, 48 k-points, spin-polarised): from 2.5 min (bands at 20 k-points) to 19 min (bands at 320 k-points) on 16 vCPUs (Intel Xeon), summing to 58 min.", "BoltzTraP2, band interpolation and Boltzmann transport (40 atoms, 24 bands, 214 irreducible k-points): 5 s on 4 vCPUs (AMD EPYC).", "Together these used 16 vCPU-hours."]}}